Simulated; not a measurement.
{"formula": "Sr2Pt4SnSi3", "space_group": "P-4m2", "property": "relaxed structure and formation energy", "method": {"name": "r²SCAN", "program": "our DFT code", "known_error": "On alloys and other crystals with few anions or none in our tests, it missed measured formation enthalpies by 0.05 eV per atom and volumes by 1.5% on average. Its competing phases and elements may have used any of our builds. Put on one zero, their energies agreed within 0.13 meV per atom in nine of ten, but about one magnetic run in fifty ended in another state."}, "notes": ["A learned potential took the relaxation's first steps, and DFT finished it. No distortion of lower symmetry was looked for, except any that an order of spins or orbitals brings, so the crystal may be unstable against one.", "The values with spin–orbit coupling rest on a further run, with no atom moved. All the others leave it out. In our tests on six compounds, our DFT code and VASP differed by 0.01 eV per atom on average in the coupling's effect on the formation energy.", "The hull is built from a list of measured and predicted phases of these elements, in the same method. Most of those were relaxed by a learned potential and then loosely by DFT, which in a few left the potential's cell as it was.", "In our tests the cohesive energies of 22 transition metals missed by 0.4 eV per atom on average, and a compound carries its elements' errors in proportion.", "The states at the Fermi level are averaged over about 0.1 eV.", "A label such as Pt1 counts that element's sites, in the structure's order.", "The formation energy is relative to fcc Sr (ferromagnetic in r²SCAN, unlike the real metal; the moments lower that metal by about 8 meV per Sr atom), fcc Pt, grey Sn and diamond Si.", "Our list of phases has no other structure of this formula, so none was compared.", "r²SCAN puts grey tin, the reference for Sn, about 0.1 eV per atom too far below white tin, the metal (against the real difference in Mehl et al., arXiv:2010.07168). So a metal's formation energy can be about 0.1 eV too high for each Sn atom, as our fit to measured intermetallics also finds, with a wide scatter. That changes its energy above the hull only where elemental Sn is a competing phase."], "structure": {"cell": {"a": 4.38, "c": 10.133}, "sites": [["Sr", "2g", 0, 0.5, 0.2449], ["Pt", "1a", 0, 0, 0], ["Pt", "1b", 0.5, 0.5, 0], ["Pt", "2g", 0, 0.5, 0.6427], ["Sn", "1c", 0.5, 0.5, 0.5], ["Si", "1d", 0, 0, 0.5], ["Si", "2g", 0, 0.5, 0.8826]], "relaxed_in": "r²SCAN", "before_relaxation": {"source": "a calculated one from the Alexandria database", "space_group": "P-4m2", "cell": {"a": 4.392, "c": 10.274}, "sites": [["Sr", "2g", 0, 0.5, 0.2447], ["Pt", "1a", 0, 0, 0], ["Pt", "1b", 0.5, 0.5, 0], ["Pt", "2g", 0, 0.5, 0.6451], ["Sn", "1c", 0.5, 0.5, 0.5], ["Si", "1d", 0, 0, 0.5], ["Si", "2g", 0, 0.5, 0.8824]]}}, "values": {"formation_energy_eV_per_atom": -0.909, "energy_above_hull_meV_per_atom": 59, "cohesive_energy_eV_per_atom": 5.27, "band_gap_eV": 0.0, "states_at_fermi_level_per_eV_per_atom": 0.39, "unenhanced_sommerfeld_coefficient_mJ_per_K2_per_mol_of_atoms": 0.92, "density_g_per_cm3": 9.9, "volume_Å3_per_atom": 19.44, "magnetic_order": "none", "formation_energy_with_spin_orbit_eV_per_atom": -0.889, "band_gap_with_spin_orbit_eV": 0.0, "states_at_fermi_level_with_spin_orbit_per_eV_per_atom": 0.4, "dimensions_of_bonding": 3, "is_polar": false, "nearest_neighbours_Å": {"Pt–Si": 2.43, "Pt–Sn": 2.62, "Sr–Pt": 3.3}, "neighbours": {"Sr": "8 Pt (4 at 3.30 and 4 at 3.31 Å), 6 Si (4 at 3.36 and 2 at 3.39 Å) and 2 Sn at 3.39 Å [1 more Si at 3.67 Å]", "Pt1 and Pt2": "4 Si at 2.49 Å, 4 Pt at 3.10 Å and 4 Sr at 3.31 Å", "Pt3": "3 Si (1 at 2.43 and 2 at 2.62 Å), 2 Sn at 2.62 Å and 4 Sr at 3.30 Å", "Sn": "4 Pt at 2.62 Å, 4 Si at 3.10 Å and 4 Sr at 3.39 Å [distorted cuboctahedron]", "Si1": "4 Pt at 2.62 Å, 4 Sn at 3.10 Å and 4 Sr at 3.39 Å [distorted cuboctahedron]", "Si2": "5 Pt (1 at 2.43 and 4 at 2.49 Å) and 4 Sr at 3.36 Å [1 more Sr at 3.67 Å]"}, "shortest_distances_of_other_pairs_Å": {"Si–Si": 3.91}, "lowest_mixture_of_other_formulas": [{"formula": "SrPt2Si2", "space_group": "C2/c", "share_of_atoms": 0.75, "formation_energy_eV_per_atom": -1.004, "structure_is_from": "our own calculations"}, {"formula": "SrPt2Sn2", "space_group": "P2_1/m", "share_of_atoms": 0.25, "formation_energy_eV_per_atom": -0.862, "structure_is_from": "OQMD"}], "energy_above_that_mixture_meV_per_atom": 59}, "notes_on_the_results": {"notes": ["No lower state came from starting with parallel or opposed spins."]}, "run_times": {"relaxation_and_ground_state": ["The learned potential PET-MAD, first guess at the structure, which DFT may not use (10 atoms): 11 s on 4 vCPUs (Intel Xeon).", "Our DFT code, r²SCAN single point, 9 runs (10 atoms): from 9 s (192 k-points, light settings) to 26 s (192 k-points, spin-polarised, light settings) on 4 vCPUs (AMD EPYC), summing to 2.5 min.", "Our DFT code, r²SCAN single point, 3 runs (20 atoms, spin-polarised, light settings): from 19 s (98 k-points) to 35 s (128 k-points) on 16 vCPUs (AMD EPYC), summing to 74 s.", "Our DFT code, r²SCAN relaxation (10 atoms, 196 k-points, 5 steps): 23 s on 4 vCPUs (AMD EPYC).", "Our DFT code, r²SCAN relaxation (10 atoms, 486 k-points, 4 steps): 16 s on 16 vCPUs (AMD EPYC).", "Our DFT code, r²SCAN single point with band energies (10 atoms, 256 k-points, bands at 115 k-points): 15 s on 16 vCPUs (AMD EPYC).", "Our DFT code, r²SCAN single point with density of states (10 atoms, 147 k-points, 1,176-point k-mesh for the density of states): 11 s on 16 vCPUs (AMD EPYC).", "Our DFT code, r²SCAN+SOC single point with density of states (10 atoms, 147 k-points, 1,176-point k-mesh for the density of states): 38 s on 16 vCPUs (AMD EPYC).", "Together these used 54 vCPU-minutes."]}}